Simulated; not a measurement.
{"formula": "Sr2Ca3Bi4", "space_group": "P2_1/c", "property": "effective masses", "method": {"name": "r²SCAN+rVV10 without spin–orbit coupling or phonons, as the bare bands' conductivity masses, averaged over each edge's carriers at 300 K", "program": "The DFT code and BoltzTraP2 26.3.1", "known_error": "Our tests don't cover masses that fail their checks, or that are from a gap under 0.1 eV."}, "notes": ["The remaining notes are on the crystal's structure and ground state.", "Without spin–orbit coupling, the gap in r²SCAN+rVV10 of a compound of Pb, Bi or Po can be far wider than the real one, as it is in PbTe and Bi₂Te₃."], "caution": "Some of these results are doubtful; see the notes after them.", "structure": {"cell": {"a": 9.059, "b": 8.549, "c": 8.477, "beta": 113.03}, "sites": [["Sr", "4e", 0.3182, 0.1848, 0.4528], ["Ca", "2a", 0, 0, 0], ["Ca", "4e", 0.2765, 0.6497, 0.2803], ["Bi", "4e", 0.0033, 0.1284, 0.6275], ["Bi", "4e", 0.4015, 0.5413, 0.676]], "relaxed_in": "r²SCAN+rVV10", "starting_structure": "a calculated one from the Alexandria database"}, "values": {"electron_mass_mₑ": null, "hole_mass_mₑ": null}, "ground_state": {"method": "r²SCAN+rVV10", "program": "dft", "energy_above_hull_meV_per_atom": 0, "magnetic_order": "none"}, "notes_on_the_results": {"notes": ["Carrier masses, by BoltzTraP2 on the DFT code's bands in r²SCAN+rVV10 without spin–orbit coupling, whose gap is 0.06 eV. They are averaged over the carriers in all of a band edge's valleys at 300 K, with one relaxation time. Below, k is in the reciprocal axes of the conventional cell. The figures in these notes are only a guide, and aren't given as values.", "Electrons, whose edge lies at a point near k = (0.36, 0, −0.47): 0.39 mₑ along b, 0.49 at 5° from c and 4.15 at 5° from the normal to the bc plane, with a harmonic mean of 0.62. Their density-of-states mass, with all bands and valleys, is 4.36 mₑ. At the edge's own wavevector, the next band lies 0.11 eV higher. Among the states within 0.1 eV of the edge, that vertical distance falls to zero.", "Holes, whose edge lies at a point near k = (0.02, 0, −0.37): 0.34 mₑ at 17° from a, 1.20 along b and 1.25 at 17° from the normal to the ab plane, with a harmonic mean of 0.66. Their density-of-states mass, with all bands and valleys, is 1.17 mₑ. At the edge's own wavevector, the next band lies 0.19 eV lower. Among the states within 0.1 eV of the edge, that vertical distance falls to zero.", "With a gap under 0.1 eV the masses are unsure, since a slight error in the levels could close it, or change a light mass greatly.", "A check of the slopes at some points suggests that the interpolation makes the electrons about 9% too light.", "The remaining notes are on the crystal's structure and ground state.", "Spin–orbit coupling takes the ground state's density of states at the Fermi level from 0.00 to 0.17 per eV per atom."]}, "run_times": {"this_property": ["r²SCAN+rVV10 single point with band energies, 7 runs (18 atoms, 40 k-points): from 13 s (bands at 2 k-points) to 71 s (bands at 320 k-points) on 16 vCPUs (AMD EPYC), summing to 4.7 min.", "BoltzTraP2, band interpolation and Boltzmann transport (18 atoms, 5 bands, 739 irreducible k-points): 16 s on 4 vCPUs (AMD EPYC).", "Together these used 75 vCPU-minutes."]}}